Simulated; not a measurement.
{"formula": "KMgSbTe3", "space_group": "P2_1/m", "property": "Mössbauer parameters", "of": {"nucleus": "121Sb"}, "method": {"name": "r²SCAN+rVV10", "program": "dft", "known_error": "In our tests its isomer shifts missed 16 measured ones by 0.5 mm/s on average, and its quadrupole couplings missed 83 measured ones of various elements, three of them Sb's, by 10% in the median."}, "notes": ["The parameters are for atoms at rest. Velocities are for the γ ray of 37.13 keV. The coupling is eQVzz, for the ground level's tabulated quadrupole moment Q of −543 mb (Stone, IAEA, INDC(NDS)-0833, 2021).", "The isomer shift is against InSb, from the density at the nucleus by a straight line that is fitted to the measured shifts of 16 sites. In our tests that line put InSb itself at +0.47 mm/s, and not at zero. How well it ranks similar crystals hasn't been tested.", "Spin–orbit coupling is left out, which can move the gradients at and beside Sb and Te. In our tests it moved some heavy elements' by next to nothing, and Bi's in Bi₂Se₃ by over half.", "The remaining notes are on the crystal's structure and ground state.", "The gap in r²SCAN+rVV10 is typically 20 to 30% too narrow, by our tests.", "With spin–orbit coupling a gap in r²SCAN+rVV10 is usually too narrow, so it needn't be nearer the real one than the gap without."], "structure": {"cell": {"a": 9.566, "b": 4.472, "c": 10.385, "beta": 105.91}, "sites": [["K", "2e", 0.203, 0.25, 0.2439], ["Mg", "2e", 0.0892, 0.25, 0.612], ["Sb", "2e", 0.6696, 0.25, 0.123], ["Te", "2e", 0.1125, 0.25, 0.885], ["Te", "2e", 0.5461, 0.25, 0.8404], ["Te", "2e", 0.7867, 0.25, 0.4754]], "relaxed_in": "r²SCAN+rVV10", "starting_structure": "a calculated one from the Alexandria database"}, "values": {"sites": {"Sb": {"isomer_shift_mm_per_s": -6.74, "quadrupole_coupling_mm_per_s": 3.44, "Vzz_1e21_V_per_m2": -7.85, "asymmetry": 0.03, "Vzz_axis": "towards a neighbouring Te"}}}, "ground_state": {"method": "r²SCAN+rVV10", "program": "dft", "energy_above_hull_meV_per_atom": 11, "magnetic_order": "none"}, "notes_on_the_results": {"notes": ["By Löwdin's projections, Sb's valence shell holds 1.95 s and 2.68 p electrons, of which the p orbital along the axis of Vzz holds 0.92 electrons, and the two across it 0.88 each on average. These counts move charge from anions to cations, so they compare only between sites with like neighbours, and to about 0.03 electron. In our tests an imbalance of under 0.2 electron followed the gradient poorly. In a few test crystals an s electron was worth about −19 mm/s of shift, and a p electron +1."]}, "run_times": {"this_property": ["r²SCAN+rVV10 single point with electric field gradients (12 atoms, 90 k-points): 17 s on 16 vCPUs (Intel Xeon).", "r²SCAN+rVV10 single point (12 atoms, 90 k-points): 11 s on 16 vCPUs (AMD EPYC).", "Together these used 7.5 vCPU-minutes."]}}